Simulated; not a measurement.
{"formula": "K2MgWO2(PO4)2", "space_group": "P1", "property": "Bader charges", "method": {"name": "r²SCAN, with Bader's analysis of the density", "program": "our DFT code", "known_error": "In our tests on over 100 crystals, our DFT code's and VASP's mean charges of an element differed by 0.01 e in the median, and by about 0.3 e at most, in perchlorates, where our DFT code's match a calculation with all the electrons."}, "notes": ["Sites are numbered by element in the order of the structure's list, and are given only where an element's atoms differ by 0.05 e or more.", "A Bader charge is not an oxidation state: in a salt it's usually smaller, and in an alloy it also counts how the atoms share the space.", "Our own script averages the atoms' charges, and gives any maximum of the density on a bond between two like atoms of a non-metal or metalloid to those atoms.", "The values leave out spin–orbit coupling.", "The remaining notes are on the crystal's structure and ground state.", "In a wide-gap oxide of Ti, V, Nb, Ta, Mo or W, the gap in r²SCAN is typically 0 to 15% below the measured edge of absorption, by our tests."], "values": {"mean_charges_e": {"K": 0.89, "Mg": 1.78, "W": 3.15, "P": 3.87, "O": -1.45}, "charges_of_unlike_sites_e": {"O1": -1.6, "O2": -1.45, "O3": -1.6, "O4": -1.07, "O5": -1.07, "O6": -1.08, "O7": -1.6, "O8": -1.45, "O9": -1.51, "O10": -1.6, "O11": -1.5, "O12": -1.52, "O13": -1.6, "O14": -1.6, "O15": -1.6, "O16": -1.5, "O17": -1.44, "O18": -1.6, "O19": -1.1, "O20": -1.08, "O21": -1.1, "O22": -1.45, "O23": -1.59, "O24": -1.44, "O25": -1.6, "O26": -1.09, "O27": -1.6, "O28": -1.51, "O29": -1.43, "O30": -1.6, "O31": -1.51, "O32": -1.51, "O33": -1.6, "O34": -1.6, "O35": -1.6, "O36": -1.45, "O37": -1.52, "O38": -1.6, "O39": -1.06, "O40": -1.45}, "mean_basin_volumes_Å3": {"K": 20.4, "Mg": 4.7, "W": 8.9, "P": 2.8, "O": 16.0}}, "structure": {"cell": {"a": 9.152, "b": 9.182, "c": 10.764, "alpha": 90.35, "beta": 90.55, "gamma": 90.19}, "sites": [["K", "1a", 0, 0, 0], ["K", "1a", 0.014, 0.6138, 0.6359], ["K", "1a", 0.2738, 0.7441, 0.8988], ["K", "1a", 0.2711, 0.2755, 0.4077], ["K", "1a", 0.519, 0.4624, 0.157], ["K", "1a", 0.5288, 0.0147, 0.5202], ["K", "1a", 0.669, 0.2686, 0.8232], ["K", "1a", 0.8562, 0.7725, 0.2889], ["Mg", "1a", 0.1669, 0.1115, 0.7029], ["Mg", "1a", 0.3613, 0.6248, 0.4484], ["Mg", "1a", 0.6549, 0.8966, 0.9659], ["Mg", "1a", 0.8747, 0.3944, 0.1943], ["W", "1a", 0.1286, 0.3696, 0.9464], ["W", "1a", 0.3904, 0.8797, 0.2055], ["W", "1a", 0.6168, 0.664, 0.6978], ["W", "1a", 0.9031, 0.1649, 0.4617], ["P", "1a", 0.1748, 0.9285, 0.4483], ["P", "1a", 0.1835, 0.5855, 0.1874], ["P", "1a", 0.3384, 0.4277, 0.6953], ["P", "1a", 0.3494, 0.0902, 0.9611], ["P", "1a", 0.686, 0.4558, 0.4482], ["P", "1a", 0.6868, 0.0846, 0.2206], ["P", "1a", 0.8354, 0.5824, 0.9412], ["P", "1a", 0.8432, 0.9538, 0.7126], ["O", "1a", 0.0075, 0.9417, 0.7228], ["O", "1a", 0.0107, 0.98, 0.434], ["O", "1a", 0.0215, 0.5664, 0.2014], ["O", "1a", 0.0232, 0.303, 0.0688], ["O", "1a", 0.0346, 0.223, 0.571], ["O", "1a", 0.0656, 0.2487, 0.8307], ["O", "1a", 0.1771, 0.7646, 0.4584], ["O", "1a", 0.2189, 0.7534, 0.1693], ["O", "1a", 0.2402, 0.5156, 0.0642], ["O", "1a", 0.2477, 0.0088, 0.5557], ["O", "1a", 0.2502, 0.9833, 0.3275], ["O", "1a", 0.2512, 0.4788, 0.8108], ["O", "1a", 0.2664, 0.0252, 0.8514], ["O", "1a", 0.2744, 0.5025, 0.582], ["O", "1a", 0.2745, 0.5273, 0.2941], ["O", "1a", 0.2874, 0.0156, 0.0796], ["O", "1a", 0.3079, 0.2564, 0.9768], ["O", "1a", 0.3439, 0.2639, 0.6833], ["O", "1a", 0.4558, 0.7712, 0.3282], ["O", "1a", 0.4917, 0.7263, 0.5853], ["O", "1a", 0.4988, 0.8068, 0.0856], ["O", "1a", 0.4994, 0.4865, 0.7222], ["O", "1a", 0.5129, 0.0762, 0.9536], ["O", "1a", 0.5185, 0.0476, 0.2391], ["O", "1a", 0.5219, 0.4535, 0.4306], ["O", "1a", 0.5587, 0.7658, 0.8271], ["O", "1a", 0.704, 0.2431, 0.19], ["O", "1a", 0.7328, 0.5528, 0.5607], ["O", "1a", 0.7407, 0.2986, 0.4884], ["O", "1a", 0.7497, 0.981, 0.1246], ["O", "1a", 0.7529, 0.047, 0.3508], ["O", "1a", 0.7628, 0.5508, 0.8118], ["O", "1a", 0.766, 0.5025, 0.3323], ["O", "1a", 0.7731, 0.4798, 0.0371], ["O", "1a", 0.7718, -0.0004, 0.8332], ["O", "1a", 0.7781, 0.8013, 0.6688], ["O", "1a", 0.794, 0.0587, 0.6078], ["O", "1a", 0.8274, 0.7418, 0.9754], ["O", "1a", 0.9668, 0.2612, 0.333], ["O", "1a", 1.0009, 0.5387, 0.9156]], "relaxed_in": "r²SCAN", "starting_structure": "a measured one from the Crystallography Open Database"}, "ground_state": {"method": "r²SCAN", "program": "our DFT code", "energy_above_hull_meV_per_atom": 0, "magnetic_order": "none"}, "notes_on_the_results": {"notes": ["The basins leave out 3% of the cell, where the density is under 0.001 electrons per bohr³."]}, "run_times": {"this_property": ["Our DFT code, r²SCAN single point with Bader charges (64 atoms, 48 k-points): 3.2 min on 16 vCPUs (Intel Xeon)."]}}